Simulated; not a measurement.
{"formula": "Li8N2Te", "space_group": "I4_1md", "property": "point defect", "of": {"defect": "Mg on Li's site", "site": ["Li", "8b", 0, 0.1542, 0.1845]}, "method": {"name": "r²SCAN supercell at one k-point, searched from several starting structures in PBEsol, corrected for its size, and set against HSE06's band edges", "program": "VASP 6.6.1, with our DFT code for the band edges and the permittivity, and pydefect 0.10.1 for the correction"}, "notes": ["The remaining notes are on the crystal's structure and ground state.", "The gap in r²SCAN is typically 20 to 30% too narrow, by our tests."], "caution": "Some of these results are doubtful; see the notes after them.", "structure": {"cell": {"a": 7.167, "c": 10.191}, "sites": [["Li", "4a", 0, 0, 0], ["Li", "4a", 0, 0, 0.4178], ["Li", "8b", 0, 0.1542, 0.1845], ["Li", "16c", 0.1861, 0.2456, 0.5476], ["N", "8b", 0, 0.269, 0.3759], ["Te", "4a", 0, 0, 0.7296]], "relaxed_in": "r²SCAN", "starting_structure": "a calculated one from the Materials Project"}, "values": {"host_band_gap_eV": 3.39, "stable_charges": [1, 0], "further_charges_may_be_stable": true, "transition_levels": [{"charges": "+1/0", "above_valence_band_eV": null, "below_conduction_band_eV": null}], "formation_energy_with_fermi_level_at_valence_band_top_eV": {"+1": -1.06, "0": null, "-1": 5.78}, "formation_energy_with_fermi_level_in_mid_gap_eV": 0.63, "growth_for_these_energies": {"favours_the_defect": "most", "chemical_potentials_from_elements_at_0_K_eV": {"Mg": -0.41, "Li": 0.0}, "in_equilibrium_with": ["elemental Li", "solid Li₂Te from the Materials Project", "solid LiMgN from the Materials Project"]}}, "ground_state": {"method": "r²SCAN", "program": "our DFT code", "energy_above_hull_meV_per_atom": 0, "magnetic_order": "none"}, "notes_on_the_results": {"notes": ["Charges from +1 to −1 were calculated, in a supercell of 88 atoms whose images lie 10.1 Å apart. There, at one mean-value k-point, away from Γ, VASP relaxed 13 defect structures with PBEsol, and then, with r²SCAN, the best at each charge that the defect held. A relaxation stops, often at its first step in the second functional, once it is predicted to gain under 4 meV more in the first or 8 meV in the second, and that gain is counted. One that runs out of steps may have up to 50 meV left. The size correction (after Kumagai and Oba) uses a static permittivity of 14.9 to 15.2 by axis. Of three sites it is on the one that is lowest at a charge of +1, by 0.17 and 0.25 eV in PBEsol. Its other charges were started only there, and on another site its levels may differ. Of the four sites that Li has, only three were calculated.", "Aligned by the mean electrostatic potential, HSE06's valence-band top lies 0.53 eV below r²SCAN's, and its conduction-band bottom 0.10 eV below r²SCAN's, whose gap is 2.96 eV with the supercell's settings. These values leave out spin–orbit coupling, which narrows the ground state's gap by 0.04 eV. Unless it is said below, a deep level stays put while those edges move, so its depth changes by that edge's shift.", "The level (+1/0) isn't settled: at a charge of 0, the search for a trapped electron found only one that has at most a quarter of its orbital on any one atom, and whose depth this method can't give. It isn't known whether the defect can turn negative.", "At a charge of +1, it has 3 N at 2.06 to 2.11 Å and 4 Li at 2.41 Å, where Li had 3 N at 2.08 to 2.12 Å and 4 Li at 2.17 to 2.21 Å.", "At a charge of −1 it or the atoms near it can rearrange, but the best such structure that was found misses being stable by 0.10 eV where it comes nearest: it has 3 N at 2.13 to 2.23 Å and 5 Li at 2.36 to 2.59 Å, where Li had 3 N at 2.08 to 2.12 Å and 5 Li at 2.17 to 2.57 Å.", "These further numbers aren't settled. A state at a charge of 0 isn't counted, since a carrier might trap itself more deeply. If it is counted, then by r²SCAN's own states, at +1, 0 and −1, (+1/0) lies 0.15 eV below the conduction-band bottom. At a charge of 0 the search for a trapped electron found one that is bound by 0.50 eV, but only 14% of it lies on its leading atom. The distortion that traps the electron costs 0.73 eV, so that its light would peak at 2.16 eV.", "These numbers aren't settled, and are only for information. With the Fermi level at the valence-band top, the formation energy came out at 2.29 eV or less at a charge of 0. A bound isn't a run's energy, but that of the next charge with a weakly bound carrier added.", "N₂ is taken as no richer than at 1000 K and 1 bar, and all else is at 0 K. With the Fermi level less than 1.06 eV above the valence-band top its energy is below zero, so it would form until it had pushed the Fermi level back.", "Only the nearest neighbours are listed, so longer bonds may be left out. HSE06 often makes so wide a gap too narrow, by a few tenths of an eV or, in the widest, by over 2 eV, so levels may lie further from one edge or both than is given, and one just inside the true gap may be missed. The edges' error also passes into the formation energies of charged states, and of those with a shallow or localised carrier."], "on_the_method": {"known_error": "Twenty donors' levels were 0.15 eV from measured ones on average, but the seven deeper than 0.1 eV were 0.4 off and the worst 1.4; formation energies were 0.5 eV off for Schottky and Frenkel pairs, nearly all in halides, and a like calculation of neutral oxygen vacancies was 0.8 eV off."}}, "run_times": {"this_property": ["Our DFT code, r²SCAN single point (22 atoms, 75 k-points): 12 s on 4 vCPUs (AMD EPYC).", "Our DFT code, HSE06 single point with band energies (22 atoms, 75 k-points, bands at 4 k-points): 1.8 min on 16 vCPUs (AMD EPYC).", "Our DFT code, r²SCAN single point with band energies (22 atoms, 75 k-points, bands at 4 k-points): 11 s on 4 vCPUs (AMD EPYC).", "Our DFT code, r²SCAN DFPT Γ-point phonons, permittivity and Born charges with their ground state (22 atoms, 75 k-points, further k-points of its own for the field's response): 39 s on 16 vCPUs (AMD EPYC).", "pydefect, finite-size charge corrections, 20 runs: 2 to 5 s each on 4 vCPUs (AMD EPYC), summing to 60 s.", "Its runs, timed or not, include those on the perfect crystal, and any on an element, but not those behind its hull of competing phases."]}}